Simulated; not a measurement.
{"material": "amorphous Si₈₄Ti₁₆ oxide", "family": "silicate glasses and oxynitrides", "design": {"base": "Si", "second": "Ti", "second_percent": 16, "third": null, "third_percent": 0, "fourth": null, "fourth_percent": 0, "nitrogen": 0}, "nominal_atomic_percent": {"O": 66.67, "Si": 28.0, "Ti": 5.33}, "method": "One cell of this glass, which learned potentials quenched from the melt and DFT then relaxed. One cell's values scatter about the glass's. Springs kept the hot anions from pairing. So fast a quench leaves more disorder than a real glass has, and the composition may really crystallise or unmix. VASP then calculated the cells in r²SCAN+rVV10 at one k-point, without spin. A cell counts as relaxed if no force is over 0.15 eV/Å. A learned potential proposes how the ions follow a strain or a field, and directions in which it slides are pinned. That can leave one cell's modulus a fifth too high. The moduli are Voigt's averages, an upper bound. Neighbours are counted within 1.32 times the cation's usual distance to its three nearest anions, and their means are over the cations. The mean bond length averages each kind of bond's median. The formation energy is from the elements' crystals and molecules, whose runs had their own cutoff and k-meshes, with no correction. The electrons' responses are plain r²SCAN's. The spectrum is of independent electrons on a finer mesh, with the empty bands raised by HSE06's shift. Tauc's line is fitted where α is 30,000 to 100,000 per cm, and no gap is given where it ends well below the cells' lowest transitions. The index is at 633 nm, from ε∞ in a finite field, with that spectrum's dispersion.", "check_against_measurements": {"summary": "Against measurements on dense films and bulk glasses of oxides and oxynitrides, this method's mean error, and its root-mean-square error in a change, were: density 1% low and 5% (45 cases); Young's modulus 18% low and 21% (29 cases); index 1% high and 3% (34 cases); dielectric constant κ 3% low and 37% (76 cases); Tauc gap 13% low and 23% (31 cases, and 1 with no value). Over amorphous materials of all sorts, they were 1% high and 2% for 50 bond lengths, and 1% high and 13% for 53 coordination numbers. No formation energy or thermal conductivity was compared.", "properties": {"density": {"bar": "met", "least_change_taken_as_resolved": "12%"}, "Young's modulus": {"bar": "missed, with an error in a change of 21% (23% among films), against a bar of 11% and 64% for predicting no change", "least_change_taken_as_resolved": "26%"}, "refractive index": {"bar": "missed, with an error in a change of 4.1% among films, against a bar of 3.5% and 19% for predicting no change", "least_change_taken_as_resolved": "7%"}, "dielectric constant κ": {"bar": "missed, with an error in a change of 37% (45% among films), against a bar of 15% and 90% for predicting no change", "least_change_taken_as_resolved": "57%"}, "Tauc gap": {"bar": "missed, with an error in a change of 23%, against a bar of 9% and 39% for predicting no change", "least_change_taken_as_resolved": "26%"}, "mean bond length": {"bar": "missed, with an error in a change of 2.7% among films, against a bar of 2% and 22% for predicting no change", "least_change_taken_as_resolved": "4%"}, "mean coordination number": {"bar": "missed, with an error in a change of 13% (15% among films), against a bar of 10% and 69% for predicting no change", "least_change_taken_as_resolved": "17%"}}}, "atoms_in_the_cell": {"O": 66, "Si": 28, "Ti": 5}, "density_g_per_cm3": 2.366, "youngs_modulus_gpa": 60.966, "mean_coordination": 4.0, "mean_bond_length_angstrom": 1.651, "formation_energy_ev_per_atom": -3.01, "bulk_modulus_gpa": 42.38, "shear_modulus_gpa": 24.188, "failures": [], "structure_from_the_learned_potential": {"cubic_cell_side_angstrom": 11.339, "positions_angstrom": {"O": [[10.193, 0.853, 1.673], [4.079, 3.038, 2.776], [1.384, 4.641, 10.117], [2.112, 4.27, 7.46], [6.016, 4.031, 8.501], [1.634, 7.263, 3.435], [7.165, 11.198, 8.025], [7.024, 10.385, 4.457], [6.386, 7.449, 2.327], [1.338, 2.559, 5.613], [10.919, 5.606, 3.977], [5.91, 4.88, 1.805], [1.247, 1.823, 8.545], [6.381, 1.617, 5.766], [0.061, 6.739, 6.246], [1.82, 10.824, 9.285], [8.872, 10.073, 6.29], [8.965, 6.05, 5.77], [5.399, 9.785, 2.445], [2.506, 7.61, 5.929], [8.181, 7.153, 9.865], [1.632, 6.584, 8.316], [9.16, 9.95, 9.084], [4.067, 0.083, 5.771], [1.454, 11.332, 5.897], [5.37, 0.804, 3.427], [10.692, 3.067, 0.291], [10.634, 4.184, 6.248], [11.204, 9.374, 10.5], [2.786, 0.822, 3.565], [10.305, 1.633, 6.858], [4.08, 7.854, 1.214], [7.301, 2.059, 9.392], [3.746, 10.321, 11.231], [4.206, 7.799, 3.848], [7.875, 5.772, 3.457], [3.345, 1.414, 10.132], [4.227, 1.1, 1.177], [4.034, 2.711, 5.886], [5.865, 8.516, 10.187], [6.465, 6.809, 5.434], [3.759, 5.254, 9.239], [9.464, 10.389, 3.49], [2.714, 8.187, 10.001], [5.722, 0.345, 10.318], [7.332, 8.617, 7.875], [6.61, 3.116, 3.542], [9.189, 10.013, 0.648], [8.499, 8.213, 4.428], [5.056, 1.286, 7.939], [1.042, 1.177, 11.248], [6.679, 4.252, 5.852], [2.063, 4.857, 4.333], [2.534, 9.671, 4.274], [8.087, 4.513, 10.074], [4.858, 5.055, 4.174], [10.06, 0.582, 10.448], [5.958, 6.573, 8.546], [0.838, 8.85, 7.639], [8.073, 6.034, 0.869], [4.534, 5.424, 6.735], [0.938, 5.224, 1.789], [8.592, 3.535, 7.714], [8.674, 2.734, 5.177], [7.549, 0.074, 2.1], [10.268, 5.784, 10.895]], "Si": [[6.301, 0.888, 8.906], [4.291, 0.483, 11.05], [4.05, 1.414, 2.731], [2.191, 5.15, 8.811], [7.944, 6.752, 4.757], [10.497, 5.627, 5.54], [7.056, 6.013, 2.078], [8.658, 5.873, 10.727], [2.692, 8.068, 4.373], [4.989, 8.219, 2.496], [1.086, 5.716, 3.343], [5.343, 3.996, 3.037], [7.081, 2.892, 5.068], [10.81, 1.449, 0.273], [9.863, 10.291, 10.504], [2.71, 11.159, 4.879], [1.281, 7.443, 6.987], [6.849, 7.753, 9.151], [8.186, 9.987, 7.785], [9.123, 10.984, 1.985], [5.055, 5.296, 8.294], [7.518, 3.568, 8.908], [5.628, 5.431, 5.537], [1.818, 1.02, 9.818], [4.871, 1.391, 6.332], [9.541, 3.016, 6.522], [8.515, 9.799, 4.709], [6.35, 10.926, 3.089]], "Ti": [[0.759, 1.394, 6.825], [4.176, 8.63, 10.924], [2.578, 3.824, 5.769], [0.214, 4.679, 0.176], [1.28, 9.148, 9.386]]}}, "structure_relaxed_by_dft": {"cubic_cell_side_angstrom": 11.348, "positions_angstrom": {"O": [[10.241, 0.83, 1.696], [3.94, 3.089, 2.926], [1.292, 4.593, 10.036], [2.103, 4.191, 7.382], [6.237, 4.14, 8.58], [1.773, 7.246, 3.365], [6.95, 11.015, 8.134], [6.974, 10.454, 4.444], [6.472, 7.511, 2.123], [1.364, 2.423, 5.562], [10.941, 5.793, 3.884], [5.671, 5.02, 1.967], [1.103, 1.869, 8.494], [6.384, 1.596, 5.744], [0.222, 6.577, 6.301], [1.798, 10.9, 9.131], [8.724, 10.034, 6.359], [9.062, 6.122, 5.754], [5.45, 9.837, 2.369], [2.635, 7.54, 5.867], [8.11, 7.081, 10.078], [1.935, 6.512, 8.285], [9.065, 9.934, 9.148], [4.068, 0.098, 5.778], [1.45, 11.22, 5.886], [5.339, 0.852, 3.327], [10.702, 3.062, 0.308], [10.683, 4.12, 5.969], [11.221, 9.442, 10.439], [2.757, 0.786, 3.576], [10.297, 1.572, 6.668], [4.09, 7.966, 1.136], [7.46, 1.996, 9.179], [3.735, 10.494, 11.202], [4.345, 7.788, 3.759], [7.782, 5.805, 3.504], [3.255, 1.524, 10.052], [4.043, 1.308, 1.151], [4.054, 2.734, 5.876], [5.976, 8.8, 10.309], [6.501, 6.8, 5.555], [3.766, 4.865, 9.325], [9.436, 10.419, 3.553], [2.782, 8.326, 9.935], [5.69, 0.645, 10.39], [7.317, 8.441, 7.993], [6.484, 3.196, 3.574], [9.224, 10.0, 0.696], [8.413, 8.251, 4.424], [5.063, 1.358, 7.937], [0.993, 1.139, 11.187], [6.689, 4.231, 5.918], [1.974, 4.809, 4.291], [2.662, 9.634, 4.259], [8.386, 4.405, 10.008], [4.741, 5.065, 4.415], [9.983, 0.587, 10.48], [5.698, 6.625, 9.106], [0.94, 8.736, 7.616], [7.977, 5.654, 0.911], [4.656, 5.526, 6.976], [1.01, 5.208, 1.736], [8.736, 3.558, 7.586], [8.636, 2.727, 5.05], [7.586, 0.131, 2.1], [10.288, 5.851, 11.065]], "Si": [[6.291, 0.916, 8.908], [4.213, 0.677, 11.042], [3.97, 1.47, 2.738], [2.237, 5.0, 8.78], [7.943, 6.772, 4.804], [10.575, 5.649, 5.46], [6.986, 5.985, 2.103], [8.683, 5.764, 10.824], [2.831, 8.031, 4.32], [5.069, 8.266, 2.388], [1.115, 5.747, 3.277], [5.18, 4.08, 3.185], [7.042, 2.904, 5.057], [10.794, 1.438, 0.273], [9.836, 10.294, 10.532], [2.726, 11.12, 4.88], [1.456, 7.338, 6.978], [6.807, 7.761, 9.379], [8.063, 9.884, 7.864], [9.149, 10.994, 2.023], [5.101, 5.262, 8.524], [7.718, 3.541, 8.829], [5.642, 5.44, 5.71], [1.744, 1.064, 9.737], [4.872, 1.408, 6.328], [9.587, 2.99, 6.339], [8.441, 9.829, 4.744], [6.353, 10.994, 3.047]], "Ti": [[0.729, 1.291, 6.775], [4.216, 8.81, 10.894], [2.531, 3.748, 5.69], [0.221, 4.664, 0.163], [1.306, 9.209, 9.333]]}}, "run_times": ["melt and quench on the learned potential PET-MAD-S 1.6 (with VASP's single points, to correct its pressure), 6 runs (99 to 102 atoms): 3,341 to 6,686 s each on 4 vCPUs (AMD EPYC, Intel Xeon).", "r²SCAN+rVV10 relaxation in VASP, 6 runs (99 to 102 atoms): 630 to 1,566 s each on 16 vCPUs (AMD EPYC, Intel Xeon).", "r²SCAN response to a field in VASP, 4 runs (99 to 102 atoms): 742 to 2,095 s each on 16 vCPUs (AMD EPYC, Intel Xeon).", "r²SCAN+rVV10 force constants in VASP, 4 runs (99 to 102 atoms): 729 to 993 s each on 16 vCPUs (AMD EPYC).", "r²SCAN+rVV10 elastic constants in VASP, 6 runs (99 to 102 atoms): 764 to 2,666 s each on 16 vCPUs (AMD EPYC, Intel Xeon).", "HSE06 levels in VASP, 4 runs (99 to 102 atoms): 142 to 205 s each on 16 vCPUs (AMD EPYC, Intel Xeon).", "r²SCAN optical spectrum in VASP, 4 runs (99 to 102 atoms): 372 to 1,116 s each on 16 vCPUs (AMD EPYC, Intel Xeon).", "r²SCAN response to a field in VASP (again, by damped steps, as the Born charges had missed their sum rule), 2 runs (99 to 102 atoms): 2,540 to 3,065 s each on 16 vCPUs (AMD EPYC)."]}